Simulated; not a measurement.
{"formula": "Fe3Al2Si3", "space_group": "P-1", "property": "point defect", "of": {"defect": "Fe vacancy", "site": ["Fe", "2i", 0.3645, 0.028, 0.2328]}, "method": {"name": "r²SCAN supercell at one k-point, searched from several starting structures in PBEsol, corrected for its size, and set against HSE06's band edges", "program": "VASP 6.6.1, with our DFT code for the band edges and the permittivity, and pydefect 0.10.1 for the correction", "known_error": "This sort of defect wasn't checked systematically, but donors' levels deeper than 0.1 eV were 0.4 eV from measured ones on average, and anion vacancies' 0.6 eV; formation energies were 0.5 eV off for Schottky and Frenkel pairs, nearly all in halides, and a like calculation of neutral oxygen vacancies was 0.8 eV off."}, "notes": ["Charges from +2 to −4 were calculated, in a supercell of 80 atoms whose images lie 9.9 Å apart. There, at one mean-value k-point, away from Γ, VASP relaxed 50 defect structures with PBEsol, and then, with r²SCAN, the best at each charge that the defect held. A relaxation stops, often at its first step in the second functional, once it is predicted to gain under 4 meV more in the first or 8 meV in the second, and that gain is counted. One that runs out of steps may have up to 50 meV left. The size correction (after Kumagai and Oba) uses a static permittivity of 37 to 49 by axis, from our DFT code's perturbation theory with r²SCAN. That functional gives this crystal a direct gap of only 0.43 eV, so the permittivity is a rough one, from a coarse k-mesh that avoids the points of high symmetry. Of three sites it is on the one that is lowest at a charge of −2, by 0.09 and 0.24 eV in PBEsol. Its other charges were started only there, and on another site its levels may differ.", "HSE06 may make the gap of a non-magnetic compound of Fe far too wide, as it does pyrite's by over 1 eV, so levels may lie nearer one edge or both than is given. The edges' error also passes into the formation energies of charged states, and of those with a shallow or localised carrier.", "The remaining notes are on the crystal's structure and ground state.", "In an intermetallic compound, boride, carbide or silicide of a transition metal, the gap in r²SCAN can be too wide as well as too narrow."], "caution": "Some of these results are doubtful; see the notes after them.", "values": {"host_band_gap_eV": 1.0, "stable_charges": null, "transition_levels": [{"charges": "-1/-2", "above_valence_band_eV": null, "below_conduction_band_eV": null}], "formation_energy_with_fermi_level_at_valence_band_top_eV": {"-1": null, "-2": 2.12}, "formation_energy_with_fermi_level_in_mid_gap_eV": 1.12, "growth_for_these_energies": {"favours_the_defect": "most", "chemical_potentials_from_elements_at_0_K_eV": {"Fe": -0.52}, "in_equilibrium_with": ["solid FeSi₂ from the Materials Project", "solid Fe₃Al₉Si (structure by analogy)"]}, "opposite_growth": {"chemical_potentials_from_elements_at_0_K_eV": {"Fe": -0.29}, "in_equilibrium_with": ["solid FeAl₂ (structure by analogy)", "solid Fe₆AlSi₅ (structure by analogy)"], "adds_to_formation_energy_eV": 0.24}}, "structure": {"cell": {"a": 4.561, "b": 6.27, "c": 7.392, "alpha": 101.84, "beta": 106.79, "gamma": 100.59}, "sites": [["Fe", "2i", 0.0392, 0.2913, 0.4143], ["Fe", "2i", 0.1345, 0.3181, 0.0569], ["Fe", "2i", 0.3645, 0.028, 0.2328], ["Al", "2i", 0.0505, 0.6443, 0.272], ["Al", "2i", 0.4135, 0.6749, 0.0511], ["Si", "2i", 0.1802, 0.9771, 0.8876], ["Si", "2i", 0.2752, 0.0411, 0.5322], ["Si", "2i", 0.4582, 0.587, 0.6521]], "relaxed_in": "r²SCAN", "starting_structure": "a measured one from the Crystallography Open Database"}, "ground_state": {"method": "r²SCAN", "program": "our DFT code", "energy_above_hull_meV_per_atom": 0, "magnetic_order": "none"}, "notes_on_the_results": {"notes": ["Aligned by the mean electrostatic potential, HSE06's valence-band top lies 0.25 eV below r²SCAN's, and its conduction-band bottom 0.35 eV above r²SCAN's, whose gap is 0.40 eV with the supercell's settings. Unless it is said below, a deep level stays put while those edges move, so its depth changes by that edge's shift.", "The level (−1/−2) isn't settled: at a charge of −1, not every starting structure settled in the search for a distortion that traps its hole. Whatever that state's energy, the charges 0 and −2 cross 0.45 eV above the valence-band top and 0.55 eV below the conduction-band bottom.", "At a charge of −2, its 6 nearest Si (at first 2.20 to 2.49 Å away) move by up to 0.1 Å outwards and 0.3 Å inwards, its 2 nearest Al (at first 2.43 to 2.68 Å away) move by under 0.05 Å on average, and its nearest Fe (at first 2.64 Å away) moves by under 0.05 Å on average. At a charge of 0, its 6 nearest Si (at first 2.20 to 2.49 Å away) move by up to 0.1 Å outwards and 0.2 Å inwards, its 2 nearest Al (at first 2.43 to 2.68 Å away) move by under 0.05 Å on average, and its nearest Fe (at first 2.64 Å away) moves by under 0.05 Å on average.", "At the higher charges, the vacancy's holes can bond the anions around it in many ways. So further starting structures brought those anions together, or moved one towards the empty site. The most promising new structures, if any, were also relaxed in r²SCAN, and count where it finds them clearly lower. A still lower one isn't ruled out. Not every starting structure settled in the search for a distortion that traps a hole at a charge of −2, so a lower state at a charge of −1 may have been missed.", "These further numbers aren't settled. A state at a charge of −1 isn't counted, since a carrier might trap itself more deeply. If it is counted, then by r²SCAN's own states, at 0, −1 and −2, (0/−1) lies 0.34 eV above the valence-band top, and (−1/−2) lies 0.44 eV below the conduction-band bottom. The formation energy in mid-gap is then 1.05 eV, under the conditions of growth that favour the defect most.", "Whether a charge more positive than −1 is stable isn't known, since that turns on an energy that this method can't give.", "These numbers aren't settled, and are only for information. The charges that came out stable are 0 and −2. With the Fermi level at the valence-band top, the formation energy came out at 1.21 eV at a charge of 0 and 2.10 eV or less at −1. A bound isn't a run's energy, but that of the next charge with a weakly bound carrier added. Counted from the valence-band top, the runs put the level (0/−2) at 0.45 eV."]}, "run_times": {"this_property": ["Our DFT code, r²SCAN single point (16 atoms, 60 k-points): 6 s on 4 vCPUs (AMD EPYC).", "Our DFT code, HSE06 single point with band energies (16 atoms, 96 k-points, bands at 4 k-points): 4.7 min on 16 vCPUs (Intel Xeon).", "Our DFT code, r²SCAN single point with band energies (16 atoms, 112 k-points, bands at 4 k-points): 5 s on 16 vCPUs (AMD EPYC).", "Our DFT code, r²SCAN DFPT permittivity and Born charges with their ground state (16 atoms, 45 k-points): 81 s on 16 vCPUs (AMD EPYC).", "Our DFT code, r²SCAN DFPT Γ-point phonons with their ground state (16 atoms, 45 k-points): 42 s on 16 vCPUs (Intel Xeon).", "pydefect, finite-size charge corrections, 33 runs: 1 to 2 s each on 4 vCPUs, summing to 64 s.", "Its runs, timed or not, include those on the perfect crystal, and any on an element, but not those behind its hull of competing phases."]}}